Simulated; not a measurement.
{"formula": "K2YBiTe4", "space_group": "P2/m", "property": "spin–orbit splittings at the band edges", "method": {"name": "r²SCAN with spin–orbit coupling", "program": "dft", "known_error": "In our tests on 11 semiconductors with no atom heavier than tellurium, r²SCAN's split-off energies were typically 5% under the measured ones (in Carrier and Wei, arXiv:cond-mat/0403409), while its gaps are usually too narrow, and its spin splittings have had only one test against measurement (Sakano et al., arXiv:1205.3005)."}, "notes": ["The bands, and so the gap, were made self-consistent with spin–orbit coupling, with no atom moved.", "The crystal has an inversion, which with time reversal keeps every level twofold, so no band's spins are split.", "Coordinates of k are in the reciprocal axes of the conventional cell.", "The remaining notes are on the crystal's structure and ground state.", "Without spin–orbit coupling, the gap in r²SCAN+rVV10 of a compound of Pb, Bi or Po can be far wider than the real one, as it is in PbTe and Bi₂Te₃.", "With spin–orbit coupling a gap in r²SCAN+rVV10 is usually too narrow, so it needn't be nearer the real one than the gap without."], "caution": "Some of these results are doubtful; see the notes after them.", "structure": {"cell": {"a": 7.836, "b": 4.496, "c": 8.513, "beta": 107.65}, "sites": [["K", "1a", 0, 0, 0], ["K", "1e", 0.5, 0.5, 0], ["Y", "1f", 0, 0.5, 0.5], ["Bi", "1g", 0.5, 0, 0.5], ["Te", "2m", 0.2335, 0, 0.7118], ["Te", "2n", 0.2576, 0.5, 0.286]], "relaxed_in": "r²SCAN+rVV10", "starting_structure": "a calculated one from the Alexandria database"}, "values": {"r²SCAN_gap_without_the_coupling_eV": 1.96, "r²SCAN_gap_with_the_coupling_eV": 1.26, "valence_top_at": "Γ", "conduction_bottom_at": "zone-boundary point k = (0.5, 0, 0)", "valence_spin_splitting_meV": 0, "valence_spin_splitting_coefficient_α_eV_Å": 0, "conduction_spin_splitting_meV": 0, "conduction_spin_splitting_coefficient_α_eV_Å": 0}, "ground_state": {"method": "r²SCAN+rVV10", "program": "dft", "energy_above_hull_meV_per_atom": 4, "magnetic_order": "none"}, "notes_on_the_results": {"notes": ["Without the coupling, the valence edge at Γ has three levels within 260 meV. With it, the second pair of levels there lies 184 meV lower than the first, and the third 517 meV lower. The closest fit to one threefold level has a split-off energy of 384 meV. That doesn't count as a value, since without the coupling another level lies only 221 meV beyond them, and may be among those pairs.", "Without the coupling, the conduction edge at the zone-boundary point k = (0.5, 0, 0) has three levels within 698 meV. With it, the second pair of levels there lies 1.07 eV higher than the first, and the third 1.34 eV higher. The closest fit to one threefold level has a split-off energy of 1.05 eV. That doesn't count as a value, since levels so far apart may be unrelated, and fit by chance."]}, "run_times": {"this_property": ["r²SCAN single point, 2 runs (8 atoms): 11 s (32 k-points) and 26 s (140 k-points) on 4 vCPUs (Intel Xeon).", "r²SCAN single point with band energies (8 atoms, 32 k-points, bands at 96 k-points): 11 s on 16 vCPUs (Intel Xeon).", "r²SCAN single point with band energies (8 atoms, 32 k-points, bands at 27 k-points): 23 s on 4 vCPUs (Intel Xeon).", "r²SCAN+SOC single point with band energies (8 atoms, 32 k-points, with a search for the band edges over many further k-points): 10 s on 16 vCPUs (Intel Xeon).", "Together these used 9.6 vCPU-minutes."]}}